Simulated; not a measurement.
{"formula": "CsAg3Se2", "space_group": "C2/m", "property": "surface energy and band edges", "of": {"face": "(0 1 0)", "termination": "CsAg3Se2, with CsAg3Se2 at 2.19 Å beneath it as cut"}, "method": {"name": "r²SCAN+rVV10 on a slab, with HSE06 for the band edges that are marked so", "program": "dft", "known_error": "In our tests on ten faces, ionisation energies were on average 0.4 eV off in HSE06 and 0.8 in r²SCAN, and up to 1.1 and 1.7 too low (MgO), and seven faces' affinities 0.3 and 0.4 eV off on average, and up to 0.9 and 1.2; the surface energy is untested."}, "notes": ["The slab is bare and stoichiometric. A learned potential (PET-OMat) chose its cut and starting positions, from which r²SCAN+rVV10 relaxed it, with its middle held. A reconstruction may have been missed.", "The remaining notes are on the crystal's structure and ground state.", "r²SCAN+rVV10 puts Cu's and Ag's filled d levels too high, so such a compound's gap is typically 0.6 to 1.1 eV too narrow, and can close."], "structure": {"cell": {"a": 16.583, "b": 4.377, "c": 9.137, "beta": 112.23}, "sites": [["Cs", "4i", 0.138, 0, 0.0459], ["Ag", "4i", 0.0573, 0, 0.4051], ["Ag", "4i", 0.3112, 0, 0.5573], ["Ag", "4i", 0.4128, 0, 0.3638], ["Se", "4i", 0.1948, 0, 0.6879], ["Se", "4i", 0.4767, 0, 0.776]], "relaxed_in": "r²SCAN+rVV10", "starting_structure": "a measured one from the Crystallography Open Database", "slab": {"atoms": 96, "thickness_A": 17.5, "surface_cell": {"a": 9.14, "b": 15.62, "gamma": 100.6}}}, "values": {"surface_energy_J_per_m2": 0.53, "ionisation_energy_eV": 4.37, "electron_affinity_eV": 3.89, "ionisation_energy_hse06_eV": 4.64, "electron_affinity_hse06_eV": 3.67, "gap_at_face_eV": 0.48, "tensile_surface_stress_averaged_over_directions_N_per_m": 0.1, "outer_atoms_move_out_from_slab_middle_A": {"Ag": {"least": -0.45, "greatest": -0.09}, "Se": 0.21, "Cs": 0.14}}, "ground_state": {"method": "r²SCAN+rVV10", "program": "dft", "energy_above_hull_meV_per_atom": 0, "magnetic_order": "none"}, "notes_on_the_results": {"notes": ["The cut breaks 8.6 Ag–Se (2.67 to 3.11 Å) and 8.6 Cs–Se (3.61 to 3.66 Å) bonds per nm², besides 10.0 Ag–Ag (2.90 to 3.16 Å) contacts, for the two new faces together."]}, "run_times": {"this_property": ["The learned potential PET-OMat, first guess at the structure, which DFT may not use (12 atoms): 11 s on 4 vCPUs (Intel Xeon).", "The learned potential PET-OMat, screening and relaxations of candidate slabs, 4 runs (at most 128 atoms): from 40 s (1 face) to 9.7 min (16 faces) on 16 vCPUs, summing to 14 min.", "r²SCAN+rVV10 relaxation in a fixed cell, 6 runs (cell with vacuum): from 28 s (24 atoms, 18 k-points, 5 steps) to 2.2 min (96 atoms, 6 k-points, 6 steps) on 16 vCPUs (AMD EPYC), summing to 5.6 min.", "r²SCAN+rVV10 single point, 10 runs: from 11 s (12 atoms, 128 k-points) to 1.9 min (96 atoms, 8 k-points, cell with vacuum) on 16 vCPUs, summing to 6.0 min.", "r²SCAN+rVV10 single point, 2 runs (24 atoms, 8 k-points, cell with vacuum): 34 to 53 s each on 4 vCPUs (AMD EPYC).", "r²SCAN+rVV10 single point with band energies, 3 runs (cell with vacuum): from 57 s (36 atoms, 21 k-points, bands at 24 k-points) to 5.9 min (96 atoms, 8 k-points, bands at 14 k-points) on 16 vCPUs (AMD EPYC), summing to 8.1 min.", "r²SCAN+rVV10 single point with band energies, 2 runs (12 atoms, bands at 1 k-point): 9 s (60 k-points) and 11 s (80 k-points) on 4 vCPUs (AMD EPYC).", "HSE06 single point with band energies (12 atoms, 60 k-points, bands at 1 k-point): 33 s on 16 vCPUs (AMD EPYC).", "HSE06 single point (12 atoms, 60 k-points): 3.4 min on 16 vCPUs (Intel Xeon).", "HSE06 single point, 3 runs (cell with vacuum): from 70 s (24 atoms, 8 k-points) to 6.2 min (60 atoms, 4 k-points) on 16 vCPUs (AMD EPYC), summing to 9.1 min.", "Together these used 13 vCPU-hours.", "These runs were for 3 cuts of its faces together."]}}